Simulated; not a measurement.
{"formula": "La2AgBiS5", "space_group": "Pnma", "property": "electric field gradients and quadrupole couplings", "method": {"name": "r²SCAN", "program": "dft", "known_error": "In our tests on 74 crystals, 83 quadrupole couplings of various elements lay typically 10% from the measured ones, and within 25% four times in five, though small ones can be far off."}, "notes": ["The gradients are for atoms at rest. Vzz is the tensor's principal value of largest size. A coupling is the size of eQVzz/h, for the isotope's tabulated quadrupole moment Q (Stone, IAEA, INDC(NDS)-0833, 2021, and for Bi arXiv:2503.19488). A site's number counts its element's sites in the structure's order. The gradients are calculated with harder PAW data than usual, which can change the gradients at elements other than Bi by about a tenth.", "Spin–orbit coupling is left out, which can move the gradients at and beside Bi. In our tests it moved some heavy elements' by next to nothing, and Bi's in Bi₂Se₃ by over half.", "The remaining notes are on the crystal's structure and ground state.", "r²SCAN puts Cu's and Ag's filled d levels too high, so such a compound's gap is typically 0.6 to 1.1 eV too narrow, and can close.", "With spin–orbit coupling a gap in r²SCAN is usually too narrow, so it needn't be nearer the real one than the gap without."], "caution": "Some of these results are doubtful; see the notes after them.", "values": {"sites": {"Ag": {"Vzz_1e21_V_per_m2": 9.74, "asymmetry": 0.96}, "La1": {"Vzz_1e21_V_per_m2": 6.51, "asymmetry": 0.19, "isotope": "139La", "quadrupole_coupling_size_MHz": 32.4, "highest_NQR_line_MHz": 6.92}, "La2": {"Vzz_1e21_V_per_m2": 6.38, "asymmetry": 0.88, "isotope": "139La", "quadrupole_coupling_size_MHz": 31.8, "highest_NQR_line_MHz": 6.24}, "Bi": {"Vzz_1e21_V_per_m2": -1.04, "asymmetry": 0.23, "Vzz_axis": "at 49° to its shortest bond (to S)", "isotope": "209Bi", "quadrupole_coupling_size_MHz": 10.7, "highest_NQR_line_MHz": 1.77}, "S1": {"Vzz_1e21_V_per_m2": 2.28, "asymmetry": 0.02, "isotope": "33S", "quadrupole_coupling_size_MHz": 3.82, "highest_NQR_line_MHz": 1.91}, "S2": {"Vzz_1e21_V_per_m2": -6.76, "asymmetry": 0.3, "isotope": "33S", "quadrupole_coupling_size_MHz": 11.3, "highest_NQR_line_MHz": 5.76}, "S3": {"Vzz_1e21_V_per_m2": -3.93, "asymmetry": 0.72, "isotope": "33S", "quadrupole_coupling_size_MHz": 6.59, "highest_NQR_line_MHz": 3.57}, "S4": {"Vzz_1e21_V_per_m2": -1.04, "asymmetry": 0.61, "isotope": "33S", "quadrupole_coupling_size_MHz": 1.75, "highest_NQR_line_MHz": 0.925}, "S5": {"Vzz_1e21_V_per_m2": 2.53, "asymmetry": 0.06, "isotope": "33S", "quadrupole_coupling_size_MHz": 4.25, "highest_NQR_line_MHz": 2.12}}}, "structure": {"cell": {"a": 12.074, "b": 4.033, "c": 17.684}, "sites": [["Ag", "4c", 0.1057, 0.25, 0.0061], ["La", "4c", 0.1217, 0.25, 0.405], ["La", "4c", 0.4583, 0.25, 0.3182], ["Bi", "4c", 0.2022, 0.25, 0.6375], ["S", "4c", 0.2, 0.25, 0.8817], ["S", "4c", 0.2416, 0.25, 0.2318], ["S", "4c", 0.3903, 0.25, 0.0299], ["S", "4c", 0.4214, 0.25, 0.5928], ["S", "4c", 0.49, 0.25, 0.8021]], "relaxed_in": "r²SCAN", "starting_structure": "a guess, made by putting other elements into another crystal's structure, and relaxing or resizing it with learned potentials"}, "ground_state": {"method": "r²SCAN", "program": "dft", "energy_above_hull_meV_per_atom": 0, "magnetic_order": "none"}, "notes_on_the_results": {"notes": ["By Löwdin's projections, Bi's p orbital along the axis of Vzz holds 0.73 electrons, and the two across it 0.72 each on average. These counts move charge from anions to cations, so they compare only between sites with like neighbours, and to about 0.03 electron. In our tests an imbalance of under 0.2 electron followed the gradient poorly.", "Where the asymmetry is near 1, Vzz's sign and axis say little.", "The remaining notes are on the crystal's structure and ground state.", "The ground state's band edges weren't searched for again with spin–orbit coupling, so its gap with that may be too wide."]}, "run_times": {"this_property": ["r²SCAN single point with electric field gradients (36 atoms, 60 k-points, 800 eV cutoff): 73 s on 16 vCPUs (AMD EPYC).", "r²SCAN single point (36 atoms, 60 k-points): 39 s on 16 vCPUs (AMD EPYC).", "Together these used 30 vCPU-minutes."]}}